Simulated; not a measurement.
{"formula": "Bi2ZnZrO6", "space_group": "R3", "property": "point defect", "of": {"defect": "F on O's site", "site": ["O", "9b", 0.0974, 0.7345, 0.2766]}, "method": {"name": "r²SCAN supercell at one k-point, searched from several starting structures in PBEsol, corrected for its size, and set against HSE06's band edges", "program": "VASP 6.6.1, with our DFT code for the band edges and the permittivity, and pydefect 0.10.1 for the correction"}, "notes": ["A charge more negative than −1 would be unusual for this defect, and isn't counted. Its last electrons may be trapped on the host's atoms beside it. Whether a charge more negative than +1 is stable isn't known, since that turns on an energy that this method can't give.", "Only the nearest neighbours are listed, so longer bonds may be left out. In such a compound of Bi, HSE06's gap may be too wide as well as too narrow, and the levels' depths err with it. The edges' error also passes into the formation energies of charged states, and of those with a shallow or localised carrier.", "The remaining notes are on the crystal's structure and ground state.", "With spin–orbit coupling a gap in r²SCAN is usually too narrow, so it needn't be nearer the real one than the gap without."], "caution": "Some of these results are doubtful; see the notes after them.", "structure": {"cell": {"a": 5.761, "c": 14.417}, "sites": [["Bi", "3a", 0, 0, 0], ["Bi", "3a", 0, 0, 0.4999], ["Zn", "3a", 0, 0, 0.2215], ["Zr", "3a", 0, 0, 0.7154], ["O", "9b", 0.0991, 0.3549, 0.7763], ["O", "9b", 0.0974, 0.7345, 0.2766]], "relaxed_in": "r²SCAN", "starting_structure": "a calculated one from the Alexandria database"}, "values": {"host_band_gap_eV": 4.26, "stable_charges": [1], "further_charges_may_be_stable": true, "transition_levels": [], "formation_energy_with_fermi_level_at_valence_band_top_eV": {"+1": -2.12}, "formation_energy_with_fermi_level_in_mid_gap_eV": 0.01, "growth_for_these_energies": {"favours_the_defect": "most", "chemical_potentials_from_elements_at_0_K_eV": {"F": -3.69, "O": -2.14}, "in_equilibrium_with": ["the phases into which the crystal would decompose, in its place", "elemental Bi", "solid Bi₂O₃ from the Materials Project", "solid BiOF from the Materials Project"]}}, "ground_state": {"method": "r²SCAN", "program": "our DFT code", "energy_above_hull_meV_per_atom": 74, "magnetic_order": "none"}, "notes_on_the_results": {"notes": ["Charges from +1 to −3 were calculated, in a supercell of 60 atoms whose images lie 10.0 Å apart. There, at one mean-value k-point, away from Γ, VASP relaxed 21 defect structures with PBEsol, and then, with r²SCAN, the best at each charge that the defect held. A relaxation stops, often at its first step in the second functional, once it is predicted to gain under 4 meV more in the first or 8 meV in the second, and that gain is counted. One that runs out of steps may have up to 50 meV left. The size correction (after Kumagai and Oba) uses a static permittivity of 26 to 39 by axis. Of two sites it is on the one that is lowest at a charge of +1, by 0.17 eV in PBEsol. Its other charges were started only there, and on another site its levels may differ.", "Aligned by the mean electrostatic potential, HSE06's valence-band top lies 0.63 eV below r²SCAN's, and its conduction-band bottom 0.19 eV above r²SCAN's, whose gap is 3.45 eV with the supercell's settings. These values leave out spin–orbit coupling, which narrows the ground state's gap by 0.44 eV. Unless it is said below, a deep level stays put while those edges move, so its depth changes by that edge's shift.", "At a charge of +1, it has 1 Zn at 2.15 Å, 1 Zr at 2.28 Å and 2 Bi at 2.59 to 2.67 Å, where O had 1 Zn at 2.04 Å, 1 Zr at 2.20 Å and 2 Bi at 2.25 to 2.54 Å. At a charge of −3, it has 1 Zn at 2.18 Å, 1 Zr at 2.40 Å, 1 O at 2.58 Å and 3 Bi at 2.69 to 2.86 Å, where O had 1 Zn at 2.04 Å, 1 Zr at 2.20 Å and 2 Bi at 2.25 to 2.54 Å (of which 1 Bi is now 3.15 Å away), and lies 1.1 Å off the site, and one Bi atom has moved 1.0 Å off its site.", "At a charge of −1 it or the atoms near it can rearrange, but the best such structure that was found misses being stable by 0.12 eV where it comes nearest: it has 1 Zn at 2.11 Å, 1 Zr at 2.52 Å and 2 Bi at 2.66 Å, where O had 1 Zn at 2.04 Å, 1 Zr at 2.20 Å and 2 Bi at 2.25 to 2.54 Å (of which 1 Bi is now 3.11 Å away), and lies 1.1 Å off the site.", "These energies put the crystal 74 meV per atom above its competing phases of other formulas, so it is taken as level with them, which narrows the chemical potentials' range or fixes them.", "The following capture's numbers are only for information, and aren't settled, since the energy of one of its two charges isn't. At a charge of −3 the defect can capture a hole from the valence-band top, which frees 3.06 eV. The atoms then move, by 5.2 amu^½ Å in mass-weighted distance, and give 0.83 eV to phonons, so the emission peaks at 2.23 eV. Of that relaxation, 0.29 eV is the correction for the cell's size, mostly for the ions' polarisation beyond it. The motion and its forces are only those within the cell. By the forces that set off that motion, the phonons' mean energy is 41 meV, and so the Huang–Rhys factor is 20. That makes the band 0.43 eV wide at half its height in the cold, and 0.53 eV at 300 K. The two states' parabolas cross 1.5 eV up, which is the classical barrier to capture without light. Any error in HSE06's gap passes into these energies. This capture is at the level (−2/−3), 3.06 eV above the valence-band top and 1.20 eV below the conduction-band bottom. That isn't among the levels above, since the state at a charge of −2 misses being stable by 0.34 eV where it comes nearest. In that state, with one unpaired electron and 57% of the atoms' spin on one Bi, it has 1 Zn at 2.15 Å, 1 Zr at 2.49 Å and 2 Bi at 2.63 to 2.74 Å, where O had 1 Zn at 2.04 Å, 1 Zr at 2.20 Å and 2 Bi at 2.25 to 2.54 Å (of which 1 Bi is now 3.14 Å away), and lies 1.0 Å off the site, and one Bi atom has moved 0.8 Å off its site.", "At a charge of −3 at least one starting structure didn't settle, or rearranged the whole cell, and is left out.", "These numbers aren't settled, and are only for information. With the Fermi level at the valence-band top, the formation energy came out at 1.47 eV at a charge of 0, 4.78 eV at −1, 8.39 eV at −2 and 11.45 eV at −3. Counted from the valence-band top, the runs put the level (+1/−3) at 3.39 eV.", "F₂ and O₂ are taken as no richer than at 1000 K and 1 bar, and all else is at 0 K. With the Fermi level less than 2.12 eV above the valence-band top its energy is below zero, so it would form until it had pushed the Fermi level back. No growth is in equilibrium with so unstable a crystal. Its own atoms' chemical potentials are on average 0.07 eV higher than those that are used, and one element's may be many times that, which would shift the formation energies, but not the levels.", "The remaining notes are on the crystal's structure and ground state.", "Without spin–orbit coupling, a wide gap in r²SCAN of an oxide of Bi is typically within about 10% of the measured edge of absorption."], "on_the_method": {"known_error": "Twenty donors' levels were 0.15 eV from measured ones on average, but the seven deeper than 0.1 eV were 0.4 off and the worst 1.4; formation energies were 0.5 eV off for Schottky and Frenkel pairs, nearly all in halides, and a like calculation of neutral oxygen vacancies was 0.8 eV off."}}, "run_times": {"this_property": ["Our DFT code, r²SCAN single point (10 atoms, 4×4×4 k-mesh): 6 s on 4 vCPUs (AMD EPYC).", "Our DFT code, HSE06 single point with band energies (10 atoms, 50 k-points, bands at 2 k-points): 28 s on 16 vCPUs (Intel Xeon).", "Our DFT code, r²SCAN single point with band energies (10 atoms, 5×5×5 k-mesh, bands at 4 k-points): 9 s on 4 vCPUs (AMD EPYC).", "Our DFT code, r²SCAN DFPT Γ-point phonons, permittivity and Born charges with their ground state (10 atoms, 4×4×4 k-mesh, further k-points of its own for the field's response): 21 s on 16 vCPUs (AMD EPYC).", "pydefect, finite-size charge corrections, 31 runs: 2 to 4 s each on 4 vCPUs, summing to 77 s.", "Its runs, timed or not, include those on the perfect crystal, and any on an element, but not those behind its hull of competing phases."]}}